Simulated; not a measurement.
{"formula": "CsLu7S11", "space_group": "Cmce", "property": "relaxed structure and ground state", "method": {"name": "PBEsol", "program": "dft", "in_general": "The crystal is relaxed with density functional theory in a plane-wave PAW code, using PBEsol, a GGA functional, with spin. DFT starts from a learned potential's guess (PET-MAD or PET-OMat) where that lies near the starting structure, and from the starting structure too where the guess goes far. A few collinear magnetic orders are tried wherever a moment survives, and the relaxation keeps the starting symmetry unless such an order lowers it. All this is at 0 K, for perfectly ordered crystals, without zero-point energy, spin–orbit coupling, a Hubbard U or long-range dispersion forces."}, "structure": {"cell": {"a": 15.086, "b": 13.212, "c": 18.606}, "sites": [["Cs", "8f", 0, 0.0876, 0.0954], ["Lu", "8c", 0.25, 0.25, 0], ["Lu", "8d", 0.3767, 0, 0], ["Lu", "8f", 0, 0.096, 0.675], ["Lu", "16g", 0.1272, 0.1739, 0.3273], ["Lu", "16g", 0.2441, 0.08, 0.8409], ["S", "8e", 0.25, 0.2625, 0.25], ["S", "8f", 0, 0.0745, 0.4097], ["S", "8f", 0, 0.2378, 0.2467], ["S", "16g", 0.1259, 0.1616, 0.5824], ["S", "16g", 0.128, 0.1728, 0.9165], ["S", "16g", 0.1294, 0.0022, 0.7453], ["S", "16g", 0.2446, 0.0859, 0.4177]], "relaxed_in": "PBEsol", "starting_structure": "a measured one from the Crystallography Open Database", "before_relaxation": {"space_group": "Cmce", "cell": {"a": 15.228, "b": 13.357, "c": 18.777}, "sites": [["Cs", "8f", 0, 0.0896, 0.0911], ["Lu", "8c", 0.25, 0.25, 0], ["Lu", "8d", 0.3768, 0, 0], ["Lu", "8f", 0, 0.0969, 0.6758], ["Lu", "16g", 0.1271, 0.1743, 0.3265], ["Lu", "16g", 0.2432, 0.0795, 0.8411], ["S", "8e", 0.25, 0.2638, 0.25], ["S", "8f", 0, 0.0742, 0.4089], ["S", "8f", 0, 0.2363, 0.246], ["S", "16g", 0.1264, 0.1603, 0.5821], ["S", "16g", 0.1277, 0.1727, 0.9165], ["S", "16g", 0.1295, 0.0023, 0.7449], ["S", "16g", 0.2438, 0.0862, 0.4177]]}}, "values": {"volume_Å3_per_atom": 24.4, "density_g_per_cm3": 6.13, "formation_energy_eV_per_atom": -2.035, "band_gap_eV": 1.64, "least_direct_gap_eV": 1.75, "magnetic_order": "none"}, "measured": ["Measured at an unlisted temperature: a = 15.228 Å, b = 13.357 Å and c = 18.777 Å (Lin et al., Inorganic Chemistry, 2012; COD 4328906). The relaxed volume is 2.9% smaller. In the measured cell, the relaxed fractional coordinates put every atom within 0.09 Å of its measured place."], "notes_on_the_results": {"notes": ["Relaxed CsLu₇S₁₁: space group Cmce, 76 atoms in the primitive cell, 24.40 Å³ per atom, 6.13 g/cm³", "Neighbours: Cs has 11 S at 3.45 to 4.01 Å. Lu1, Lu2, Lu3, Lu4 and Lu5 have 6 S at 2.56 to 2.79 Å [LuS₆ octahedron, angles 83 to 98°]. S1 has 4 Lu (2 at 2.62 and 2 at 2.68 Å). S2 has 5 Lu (2 at 2.69, 1 at 2.75 and 2 at 2.79 Å). S3 has 3 Lu (1 at 2.57 and 2 at 2.58 Å) and 1 Cs at 3.45 Å. S4 and S6 have 4 Lu at 2.63 to 2.71 Å and 1 Cs at 3.74 to 3.83 Å. S5 has 3 Lu (1 at 2.56 and 2 at 2.62 Å) and 2 Cs at 3.95 and 4.01 Å. S7 has 4 Lu at 2.62 to 2.71 Å and 1 Cs at 3.86 Å. The shortest Lu–Lu distance is 3.39 Å.", "Formation energy: −2.035 eV per atom, from bcc Cs (space group Im-3m), hcp Lu (space group P6_3/mmc) and orthorhombic S₈ (space group Fddd).", "Magnetism: no moments survive from a start with parallel spins.", "Band gap (PBEsol): 1.64 eV, indirect, from Γ to the zone-boundary point k = (1, 0, 0). The least direct gap is 1.75 eV, at the zone-boundary point k = (1, 0, 0). Here k is in the reciprocal axes of the conventional cell."]}, "run_times": {"this_calculation": ["The learned potential PET-MAD, first guess at the structure, which DFT may not use (76 atoms): 10 s on 4 vCPUs (Intel Xeon).", "PBEsol single point, 2 runs (76 atoms): 1.7 min (8 k-points, spin-polarised) and 2.2 min (32 k-points) on 16 vCPUs (Intel Xeon).", "PBEsol relaxation (76 atoms, 8 k-points, 5 steps): 44 s on 16 vCPUs (Intel Xeon).", "PBEsol single point with band energies, 2 runs (76 atoms, 8 k-points): 49 s (bands at 12 k-points) and 83 s (bands at 8 k-points) on 16 vCPUs (Intel Xeon).", "Together these used 1.8 vCPU-hours."]}}